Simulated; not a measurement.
{"formula": "GdNiIn2", "space_group": "Cmcm", "property": "magnetic ground state among collinear orders", "method": {"name": "r²SCAN", "program": "dft", "known_error": "On compounds whose moments are Gd's in our tests, it told rightly whether a magnet has a net moment or is an antiferromagnet in 74 of 88, and gave a net moment to 14 of the 68 antiferromagnets. Its competing phases and elements may have used one too. Put on one zero, their energies agreed within 0.13 meV per atom in nine of ten, but about one magnetic run in fifty ended in another state."}, "notes": ["The moments are spins alone, and a site's is that within a sphere whose radius is about 0.4 of its atom's shortest bond.", "In our tests r²SCAN made most magnetic metals' net moments too large, a few by over half. A weak moment can be several times too large, and even a large one may not be real."], "caution": "Some of these results are doubtful; see the notes after them.", "values": {"magnetic_order": "ferromagnetic", "kind_of_order_is_decided_in_this_method": true, "net_moment_μB_per_formula_unit": 7.37, "magnetisation_T": 1.03, "site_moments_μB": {"Gd": 7.14, "Ni": -0.11}, "spin_polarisation_at_fermi_level_percent": -31, "list_of_orders": [{"order": "parallel spins", "energy_meV_per_magnetic_atom": 0}, {"order": "spins opposed in none of the Gd–Gd pairs at 3.92 Å, none at 4.35 Å and all at 5.67 Å", "energy_meV_per_magnetic_atom": 13.7}, {"order": "spins opposed in half of the Gd–Gd pairs at 3.92 Å, none at 4.35 Å and none at 5.67 Å", "energy_meV_per_magnetic_atom": 13.8}, {"order": "spins opposed in none of the Gd–Gd pairs at 3.92 Å, half at 4.35 Å and 1/4 at 5.67 Å", "energy_meV_per_magnetic_atom": 15.7}, {"order": "spins opposed in all of the Gd–Gd pairs at 3.92 Å, none at 4.35 Å and all at 5.67 Å", "energy_meV_per_magnetic_atom": 24}]}, "structure": {"cell": {"a": 4.352, "b": 10.448, "c": 7.348}, "sites": [["Gd", "4c", 0, 0.0662, 0.25], ["Ni", "4c", 0, 0.7873, 0.25], ["In", "8f", 0, 0.3543, 0.0504]], "relaxed_in": "r²SCAN", "starting_structure": "a calculated one from the Open Quantum Materials Database"}, "ground_state": {"method": "r²SCAN", "program": "dft", "energy_above_hull_meV_per_atom": 0}, "notes_on_the_results": {"notes": ["By their coarse meshes of k-points, the list's energies can be several meV off.", "The polarisation is averaged over about 0.1 eV, and is negative since it favours the minority spin.", "This is the lowest state found from ten collinear starts. The list's distances and energies, per Gd, are from rougher runs with fewer k-points, on the structure relaxed from parallel spins. With the two compared states relaxed and with the full k-points, the best other state of short period lies 17.1 meV per Gd higher. An order that turns over less often, as with two layers up and two down, lies closer to parallel spins, at +15.0 meV per Gd with the full k-points, but isn't counted as the best other state. The list leaves out further states, from +16.0 up."]}}